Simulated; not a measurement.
{"formula": "ZrNi4Al3", "space_group": "R-3m", "property": "electric field gradients and quadrupole couplings", "method": {"name": "r²SCAN", "program": "our DFT code", "known_error": "In our tests on 74 crystals, 83 quadrupole couplings of various elements lay typically 10% from the measured ones, and within 25% four times in five, though small ones can be far off."}, "notes": ["The gradients are for atoms at rest. Vzz is the tensor's principal value of largest size. A coupling is the size of eQVzz/h, for the isotope's tabulated quadrupole moment Q (Stone, IAEA, INDC(NDS)-0833, 2021). A site's number counts its element's sites in the structure's order."], "caution": "Some of these results are doubtful; see the notes after them.", "structure": {"cell": {"a": 4.031, "c": 22.461}, "sites": [["Zr", "3a", 0, 0, 0], ["Ni", "6c", 0, 0, 0.1294], ["Ni", "6c", 0, 0, 0.3961], ["Al", "3b", 0, 0, 0.5], ["Al", "6c", 0, 0, 0.2444]], "relaxed_in": "r²SCAN", "starting_structure": "a calculated one from the Alexandria database"}, "values": {"sites": {"Zr": {"Vzz_1e21_V_per_m2": -5.76, "asymmetry": 0.0, "isotope": "91Zr", "quadrupole_coupling_size_MHz": 24.5, "highest_NQR_line_MHz": 7.35}, "Ni1": {"Vzz_1e21_V_per_m2": -0.37, "asymmetry": 0.0, "isotope": "61Ni", "quadrupole_coupling_size_MHz": 1.44, "highest_NQR_line_MHz": 0.721}, "Ni2": {"Vzz_1e21_V_per_m2": 1.06, "asymmetry": 0.0, "isotope": "61Ni", "quadrupole_coupling_size_MHz": 4.17, "highest_NQR_line_MHz": 2.09}, "Al1": {"Vzz_1e21_V_per_m2": -0.51, "asymmetry": 0.0, "Vzz_axis": "along c (towards a neighbouring Ni)", "isotope": "27Al", "quadrupole_coupling_size_MHz": 1.82, "highest_NQR_line_MHz": 0.545}, "Al2": {"Vzz_1e21_V_per_m2": 2.0, "asymmetry": 0.0, "Vzz_axis": "along c (towards a neighbouring Ni)", "isotope": "27Al", "quadrupole_coupling_size_MHz": 7.08, "highest_NQR_line_MHz": 2.12}}}, "ground_state": {"method": "r²SCAN", "program": "our DFT code", "energy_above_hull_meV_per_atom": 65, "magnetic_order": "none"}, "notes_on_the_results": {"notes": ["By Löwdin's projections, Al1's p orbital along the axis of Vzz holds 0.78 electrons, and the two across it 0.83 each on average; Al2's p orbital along the axis of Vzz holds 0.84 electrons, and the two across it 0.88 each on average. These counts move charge from anions to cations, so they compare only between sites with like neighbours, and to about 0.03 electron. In our tests an imbalance of under 0.2 electron followed the gradient poorly.", "The gradient at Ni1 and Ni2 is less sure than the known error says. In our repeats of gradients over 0.3 × 10²¹ V/m² that passed our other checks, our DFT code's and VASP's sizes differed by over a quarter at 17 of 48 sites of Ni and 12 of 44 of Ir, against 4% of all others.", "At Zr, Ni1 and Ni2, a coarser mesh of k-points may change the gradient by up to a quarter, or by 0.04 × 10²¹ V/m² where it is small."]}, "run_times": {"this_property": ["Our DFT code, r²SCAN single point with electric field gradients, 2 runs (8 atoms): 11 s (4,000 k-points) and 16 s (2,048 k-points) on 16 vCPUs.", "Our DFT code, r²SCAN single point (8 atoms, 864 k-points): 27 s on 4 vCPUs (Intel Xeon).", "Together these used 9.0 vCPU-minutes."]}}